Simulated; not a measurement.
{"formula": "Mg16Zn12Sn", "space_group": "Cm", "property": "Mössbauer parameters", "of": {"nucleus": "119Sn"}, "method": {"name": "r²SCAN", "program": "dft", "known_error": "In our tests its isomer shifts missed 27 measured ones by 0.12 mm/s on average, and its splittings were typically a quarter off, and too large for tin(II)."}, "notes": ["The parameters are for atoms at rest. Velocities are for the γ ray of 23.87 keV. The splitting has the sign of eQVzz, for the excited level's tabulated quadrupole moment Q of −132 mb (Stone, IAEA, INDC(NDS)-0833, 2021).", "The isomer shift is against CaSnO₃ or SnO₂, from the density at the nucleus by a straight line that is fitted to the measured shifts of 27 sites. How well it ranks similar crystals hasn't been tested.", "Spin–orbit coupling is left out, which can move the gradients at and beside Sn. In our tests it moved some heavy elements' by next to nothing, and Bi's in Bi₂Se₃ by over half."], "values": {"sites": {"Sn": {"isomer_shift_mm_per_s": 2.16, "quadrupole_splitting_mm_per_s": -0.58, "Vzz_1e21_V_per_m2": 6.92, "asymmetry": 0.21, "Vzz_axis": "at 40° to its shortest bond (to Zn)"}}}, "structure": {"cell": {"a": 10.183, "b": 14.105, "c": 9.122, "beta": 125.59}, "sites": [["Mg", "2a", 0, 0, 0], ["Mg", "2a", 0.0221, 0, 0.689], ["Mg", "2a", 0.3429, 0, 0.3408], ["Mg", "2a", 0.6052, 0, 0.2937], ["Mg", "4b", 0.0257, 0.2983, 0.3235], ["Mg", "4b", 0.0382, 0.3657, 0.9975], ["Mg", "4b", 0.2008, 0.1926, 0.6818], ["Mg", "4b", 0.3207, 0.3187, 0.9921], ["Mg", "4b", 0.3469, 0.3499, 0.3943], ["Mg", "4b", 0.4492, 0.1632, 0.5979], ["Zn", "2a", 0.6484, 0, 0.8168], ["Zn", "2a", 0.8079, 0, 0.1613], ["Zn", "4b", 0.0064, 0.1872, 0.825], ["Zn", "4b", 0.0819, 0.0957, 0.34], ["Zn", "4b", 0.186, 0.1885, 0.1886], ["Zn", "4b", 0.2355, 0.4049, 0.6352], ["Zn", "4b", 0.2817, 0.0941, 0.02], ["Sn", "2a", 0.3111, 0, 0.675]], "relaxed_in": "r²SCAN", "starting_structure": "a calculated one from the Alexandria database"}, "ground_state": {"method": "r²SCAN", "program": "dft", "energy_above_hull_meV_per_atom": 58, "magnetic_order": "none"}, "notes_on_the_results": {"notes": ["At Sn, a coarser mesh of k-points changes the quadrupole splitting by 0.03 mm/s.", "By Löwdin's projections, Sn's valence shell holds 1.82 s and 4.20 p electrons, of which the p orbital along the axis of Vzz holds 1.35 electrons, and the two across it 1.42 each on average. These counts move charge from anions to cations, so they compare only between sites with like neighbours, and to about 0.03 electron. In our tests an imbalance of under 0.2 electron followed the gradient poorly. In a few test crystals an s electron was worth about +3.6 mm/s of shift, and a p electron −0.4."]}, "run_times": {"this_property": ["r²SCAN single point with electric field gradients, 2 runs (29 atoms): 53 s (96 k-points) and 1.8 min (200 k-points) on 16 vCPUs (Intel Xeon).", "r²SCAN single point (29 atoms, 180 k-points): 2.0 min on 16 vCPUs (Intel Xeon).", "Together these used 76 vCPU-minutes."]}}